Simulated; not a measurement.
{"formula": "WMoC2", "space_group": "Pmm2", "property": "relaxed structure and formation energy", "method": {"name": "r²SCAN", "program": "our DFT code", "known_error": "On alloys and other crystals with few anions or none in our tests, it missed measured formation enthalpies by 0.05 eV per atom and volumes by 1.5% on average. Its competing phases and elements may have used any of our builds. Put on one zero, their energies agreed within 0.13 meV per atom in nine of ten, but about one magnetic run in fifty ended in another state."}, "notes": ["A learned potential took the relaxation's first steps, and DFT finished it. No distortion of lower symmetry was looked for, except any that an order of spins or orbitals brings, so the crystal may be unstable against one.", "The values with spin–orbit coupling rest on a further run, with no atom moved. All the others leave it out. In our tests on six compounds, our DFT code and VASP differed by 0.01 eV per atom on average in the coupling's effect on the formation energy.", "The hull is built from a list of measured and predicted phases of these elements, in the same method. Most of those were relaxed by a learned potential and then loosely by DFT, which in a few left the potential's cell as it was.", "In our tests the cohesive energies of 22 transition metals missed by 0.4 eV per atom on average, and a compound carries its elements' errors in proportion.", "The states at the Fermi level are averaged over about 0.1 eV.", "A label such as C1 counts that element's sites, in the structure's order.", "The formation energy is relative to bcc W, bcc Mo and graphite.", "Our list of phases has no other structure of this formula, so none was compared.", "The relaxed crystal is itself among the listed phases, one from the Materials Project."], "values": {"formation_energy_eV_per_atom": -0.167, "energy_above_hull_meV_per_atom": 1, "cohesive_energy_eV_per_atom": 7.37, "band_gap_eV": 0.0, "states_at_fermi_level_per_eV_per_atom": 0.17, "unenhanced_sommerfeld_coefficient_mJ_per_K2_per_mol_of_atoms": 0.41, "density_g_per_cm3": 12.15, "volume_Å3_per_atom": 10.38, "magnetic_order": "none", "formation_energy_with_spin_orbit_eV_per_atom": -0.154, "band_gap_with_spin_orbit_eV": 0.0, "states_at_fermi_level_with_spin_orbit_per_eV_per_atom": 0.17, "dimensions_of_bonding": 3, "is_polar": true, "nearest_neighbours_Å": {"W–C": 2.19, "Mo–C": 2.2}, "neighbours": {"W": "6 C at 2.19 Å, 4 W (2 at 2.83 and 2 at 2.91 Å) and 4 Mo (2 at 2.91 and 2 at 2.92 Å) [WC₆ trigonal prism]", "Mo": "6 C (4 at 2.20 and 2 at 2.21 Å), 4 Mo (2 at 2.83 and 2 at 2.91 Å) and 4 W (2 at 2.91 and 2 at 2.92 Å) [MoC₆ trigonal prism]", "C1": "2 W at 2.19 Å and 4 Mo at 2.20 Å", "C2": "4 W at 2.19 Å and 2 Mo at 2.21 Å"}, "lowest_mixture_of_other_formulas": [{"formula": "MoC", "space_group": "P-6m2", "share_of_atoms": 0.5, "formation_energy_eV_per_atom": -0.159, "structure_is_from": "the Materials Project"}, {"formula": "WC", "space_group": "P-6m2", "share_of_atoms": 0.5, "formation_energy_eV_per_atom": -0.177, "structure_is_from": "the Materials Project"}], "energy_above_that_mixture_meV_per_atom": 1}, "measured": ["Measured on MoWC2 (hexagonal, P-6m2): band gap 0 eV (a metal, no gap)."], "structure": {"cell": {"a": 2.827, "b": 2.913, "c": 5.043}, "sites": [["W", "1a", 0, 0, 0], ["Mo", "1b", 0, 0.5, 0.4988], ["C", "1c", 0.5, 0, 0.3311], ["C", "1d", 0.5, 0.5, 0.8347]], "relaxed_in": "r²SCAN", "before_relaxation": {"source": "a calculated one from the Materials Project", "space_group": "Pmm2", "cell": {"a": 2.831, "b": 2.914, "c": 5.049}, "sites": [["W", "1a", 0, 0, 0], ["Mo", "1b", 0, 0.5, 0.4988], ["C", "1c", 0.5, 0, 0.3315], ["C", "1d", 0.5, 0.5, 0.8342]]}}, "notes_on_the_results": {"notes": ["Through its 6 C, W shares faces with 2 W, edges with 2 W and 4 Mo, and corners with 4 W (W–C–W 135°) and 8 Mo. Through its 6 C, Mo shares faces with 2 Mo, edges with 4 W and 2 Mo, and corners with 8 W and 4 Mo (Mo–C–Mo 135°).", "No lower state came from starting with parallel spins.", "Its electrons could fill whole bands, but these overlap the next by at least 0.90 eV."]}, "run_times": {"relaxation_and_ground_state": ["Our DFT code, r²SCAN single point, 4 runs (4 atoms): from 6 s (720 k-points, light settings) to 11 s (720 k-points, spin-polarised, light settings) on 4 vCPUs (AMD EPYC), summing to 33 s.", "Our DFT code, r²SCAN relaxation (4 atoms, 900 k-points, 5 steps): 13 s on 4 vCPUs (AMD EPYC).", "Our DFT code, r²SCAN relaxation (4 atoms, 4,896 k-points, 5 steps): 15 s on 16 vCPUs (AMD EPYC).", "Our DFT code, r²SCAN single point with band energies (4 atoms, 1,056 k-points, bands at 745 k-points): 14 s on 4 vCPUs (AMD EPYC).", "Our DFT code, r²SCAN single point with density of states (4 atoms, 3,456 k-points): 23 s on 4 vCPUs (AMD EPYC).", "Our DFT code, r²SCAN+SOC single point with density of states (4 atoms, 3,456 k-points): 26 s on 16 vCPUs (AMD EPYC).", "Together these used 16 vCPU-minutes."]}}